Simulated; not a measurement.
{"property": "core-level binding energies and their shifts (XPS)", "surface": "bare NiAl(110)", "species": "Ru(EtCp)2 (bis(ethylcyclopentadienyl)ruthenium), adsorbed whole. No atom of it is within bonding distance of the surface, and it has no ordinary hydrogen bond.", "structure_from": "r²SCAN+rVV10 in our DFT code relaxed it, after a search with a learned potential. It's the lowest structure found in which the adsorbate stays whole, and its reactions, which may lead lower, weren't searched for. In that functional it lies at -0.95 eV from the clean slab and the free adsorbate.", "series": ["Core levels after adsorption of Ru(EtCp)2 on bare silicides and aluminides, changing the compound"], "slab": "The slab was cut from the bulk crystal, with 4 atomic layers. The lowest 2 are held at the bulk's places. Here its cell has 32 Ni, 32 Al, Ru, 14 C and 18 H in all, on 0.92 nm², which makes 1.08 of the added species per nm².", "definition": "A binding energy is the energy that takes one electron out of that atom's core shell, with the other electrons relaxed and the nuclei held, as in the main line of an X-ray photoelectron spectrum (XPS). It counts from the Fermi level. For a shift from a gas, the clean face's work function is added. A shift is this line less the other, so that a positive one is a higher binding energy. Its initial-state part is the change in the depth of the shell's Kohn–Sham level without a hole, and its final-state part is the rest, which is negative where the hole is better screened. Satellites, multiplets and vibrations are left out.", "method": "Plane-wave PAW DFT in VASP 6.6.1, in r²SCAN, RPBE and PBEsol, all on that one structure, with a cutoff of 450 eV, real-space projectors, Gaussian smearing of 0.15 eV, a Γ-centred 3×3 mesh, and the Coulomb kernel cut off across the vacuum. The PAW files are Ni, Al_GW, Ru, C and H. Each energy is the difference of two self-consistent total energies, with and without the hole (ΔSCF). The hole is spherical and has no spin, and the rest of the core is frozen. The runs have no spin. The electron goes to the Fermi level. Our own classical correction, for a charge and its mirror image with the calculated dipole, takes out the repulsion of the hole's periodic images. Charges are Bader's, from critic2, and count the hole's own. They're only a rough guide to a shift, since a hole makes its atom's basin swell, and the border between two atoms of one element moves easily. So a species' gain of Bader electrons overstates what the hole draws from the slab, most of all where its atom is bonded to the surface. A bond here is a distance within about 0.4 Å of the sum of two covalent radii.", "scale": "The calculation gives only differences, so each functional is made to match one measured line of each element, which no shift depends on: Ru 3d5/2 at 280 eV from the Fermi level in ruthenium (as given by the X-Ray Data Booklet); C 1s at 290.84 eV in CH4 gas (as given by Wang and Chong, 2025); Al 2p3/2 at 72.7 eV from the Fermi level in aluminium (as given by Preobrajenski et al., 2021); Ni 2p3/2 at 852.8 eV from the Fermi level in NiAl (as given by Hsu et al., 1988).", "known_errors": "Our lab check was on faces of metals, clean and with atoms or small molecules. r²SCAN missed 19 measured shifts of the substrate's own top atoms by 0.07 eV on average, or 20% of their mean size (RPBE by 0.06 eV and PBEsol by 0.06 eV), and by 0.1 at most, and had the right sign in 15 of the 15 of 0.2 eV or more. It missed 34 binding energies by 0.20 eV on average, or 0.05% (RPBE by 0.26 eV and PBEsol by 0.27 eV), and by 0.7 at most. In a change of those from one species or surface to another it missed by 0.29 eV, or 23% of the changes' mean size. That met our own marks. It had no case like this one, with such a species on this sort of substrate, so these values' errors may be larger. A transition metal's own line in a compound is less sure: r²SCAN missed 6 measured shifts of Ti, Cr, Fe and Co between gases by 0.45 eV on average, or 18% (HSE06 by 0.30 eV). The scale of Ru and Al is set in a metallic crystal, and carries over to other materials less well. On such scales r²SCAN's binding energies of gases were off from measurements by -0.1 to +0.1 eV for Sn, -1.2 to -0.3 eV for Ti, -1.1 to -0.3 eV for Cr, +0.3 to +0.4 eV for Fe and +0.2 to +0.9 eV for Co (at most 0.3%), and no other element was tested. A distance between such a line and another element's has that error too, and shifts between like compounds should be surer. On the molecules by which we chose the PAW files, r²SCAN's shifts differed on average from those of all-electron PySCF, whose whole core relaxes, by 0.34 eV for Ru (5%; 3 molecules; 0.07 eV in the final-state part alone), 0.05 eV for C (1%; 10 molecules; 0.03 eV in the final-state part alone), 0.15 eV for Al (6%; 6 molecules; 0.09 eV in the final-state part alone) and 0.08 eV for Ni (8%; 3 molecules; 0.23 eV in the final-state part alone). In tests on Al, Cu or Ru, a line moved by 0.02 eV on average and 0.07 at most with the holes twice as far apart, at the same coverage (6 holes, in PBEsol); by 0.01 eV on average and 0.02 at most with a finer k-mesh (6 holes, in PBEsol); by 0.04 eV on average and 0.14 at most with a cutoff of 600 eV and exact projectors (6 holes, in r²SCAN). At the top of a tall species the holes' distance moved one by 0.11 eV. No thicker slab of a metal was tested. No shift of a surface species from a free molecule was checked against measurements, and such a one also has the error of the face's vacuum level. The lines are for this coverage, and include the field of the species in the other cells. In three PBEsol tests outside metals, a quarter of the coverage moved a line by 0.14 to 0.37 eV, or 14 to 27% of the species' change to the vacuum level. A line also depends on its structure: bonds 0.02 Å shorter moved one molecule's Hf 4f by 0.22 eV.", "substrate": {"about": "Its own lines are of a hole in a supercell of 128 atoms of the bulk crystal, at the slab's calculated lattice. The scales' crystals have lattices of their own, so even a pure metal's line can differ a little from the one that sets its scale.", "binding_energy_eV": {"Ni 2p3/2": {"r²SCAN": 852.87, "RPBE": 852.87, "PBEsol": 852.87}, "Al 2p3/2": {"r²SCAN": 72.42, "RPBE": 72.48, "PBEsol": 72.46}}, "clean_face's_work_function_eV": {"r²SCAN": 4.83, "RPBE": 4.62, "PBEsol": 4.81}, "work_function_with_the_species_in_r²SCAN_eV": 4.18}, "lines": [{"line": "Ru 3d5/2", "atom": "Ru1", "which_is": "Ru in Ru(EtCp)2 (which has no bond to the surface), bonded to 10 C", "atoms_like_it_with_itself": 1, "bond_lengths_ang": {"C": "2.17 to 2.20"}, "height_over_the_clean_face's_outermost_heavy_atom_ang": 4.3, "doubt": "With a hole in every cell the work function is under 2 eV, so the species probably draws too many electrons. In one such test, putting the holes twice as far apart cut those by 30%, and the line by 0.11 eV. The hole draws much of an electron from the slab, although its species has no bond to the surface. That state may be weak in a spectrum, whose main line would then lie higher.", "binding_energy_eV": {"r²SCAN": 280.16, "RPBE": 280.16, "PBEsol": 280.08}, "shifts": [{"from": "free Ru(EtCp)2's Ru bonded to 10 C", "eV": {"r²SCAN": -0.5, "RPBE": -0.6, "PBEsol": -0.53}, "initial-state_part_in_r²SCAN_eV": 0.69, "final-state_part_in_r²SCAN_eV": -1.19}], "in_r²SCAN": {"bader_charge_without_and_with_the_hole_e": [0.56, 0.34], "species'_gain_of_bader_electrons_with_the_hole": 0.43, "correction_for_the_hole's_images_already_included_eV": -0.18}}, {"line": "C 1s", "atom": "C2", "which_is": "C in Ru(EtCp)2 (which has no bond to the surface), bonded to H, 2 C and Ru", "atoms_like_it_with_itself": 8, "bond_lengths_ang": {"H": [1.08], "C": [1.43, 1.43], "Ru": [2.19]}, "height_over_the_clean_face's_outermost_heavy_atom_ang": 3.5, "doubt": "With a hole in every cell the work function is under 2 eV, so the species probably draws too many electrons. In one such test, putting the holes twice as far apart cut those by 30%, and the line by 0.11 eV.", "binding_energy_eV": {"r²SCAN": 284.2, "RPBE": 284.26, "PBEsol": 284.32}, "shifts": [{"from": "free Ru(EtCp)2's C bonded to H, 2 C and Ru (the mean of 8 such atoms, at 289.82 eV in r²SCAN, which lie from 289.76 to 289.88)", "eV": {"r²SCAN": -0.79, "RPBE": -0.87, "PBEsol": -0.82}, "initial-state_part_in_r²SCAN_eV": 0.56, "final-state_part_in_r²SCAN_eV": -1.35}], "in_r²SCAN": {"bader_charge_without_and_with_the_hole_e": [-0.12, -1.21], "species'_gain_of_bader_electrons_with_the_hole": 0.29, "range_of_the_like_atoms'_initial-state_shifts_from_this_one_eV": [-0.09, 0.07], "correction_for_the_hole's_images_already_included_eV": -0.21}}, {"line": "C 1s", "atom": "C3", "which_is": "C in Ru(EtCp)2 (which has no bond to the surface), bonded to 3 C and Ru", "atoms_like_it_with_itself": 2, "bond_lengths_ang": {"C": [1.43, 1.43, 1.5], "Ru": [2.19]}, "height_over_the_clean_face's_outermost_heavy_atom_ang": 4.6, "doubt": "With a hole in every cell the work function is under 2 eV, so the species probably draws too many electrons. In one such test, putting the holes twice as far apart cut those by 30%, and the line by 0.11 eV.", "binding_energy_eV": {"r²SCAN": 284.64, "RPBE": 284.71, "PBEsol": 284.81}, "shifts": [{"from": "free Ru(EtCp)2's C bonded to 3 C and Ru", "eV": {"r²SCAN": -0.49, "RPBE": -0.56, "PBEsol": -0.51}, "initial-state_part_in_r²SCAN_eV": 0.58, "final-state_part_in_r²SCAN_eV": -1.07}], "in_r²SCAN": {"bader_charge_without_and_with_the_hole_e": [-0.08, -1.19], "species'_gain_of_bader_electrons_with_the_hole": 0.32, "correction_for_the_hole's_images_already_included_eV": -0.28}}, {"line": "C 1s", "atom": "C4", "which_is": "C in Ru(EtCp)2 (which has no bond to the surface), bonded to 3 H and C", "atoms_like_it_with_itself": 2, "bond_lengths_ang": {"H": [1.09, 1.09, 1.09], "C": [1.52]}, "height_over_the_clean_face's_outermost_heavy_atom_ang": 4.0, "doubt": "With a hole in every cell the work function is under 2 eV, so the species probably draws too many electrons. In one such test, putting the holes twice as far apart cut those by 30%, and the line by 0.11 eV.", "binding_energy_eV": {"r²SCAN": 284.55, "RPBE": 284.63, "PBEsol": 284.55}, "shifts": [{"from": "free Ru(EtCp)2's C bonded to 3 H and C", "eV": {"r²SCAN": -0.9, "RPBE": -0.97, "PBEsol": -0.93}, "initial-state_part_in_r²SCAN_eV": 0.41, "final-state_part_in_r²SCAN_eV": -1.31}], "in_r²SCAN": {"bader_charge_without_and_with_the_hole_e": [0.0, -1.12], "species'_gain_of_bader_electrons_with_the_hole": 0.26, "correction_for_the_hole's_images_already_included_eV": -0.23}}, {"line": "C 1s", "atom": "C5", "which_is": "C in Ru(EtCp)2 (which has no bond to the surface), bonded to 2 H and 2 C", "atoms_like_it_with_itself": 2, "bond_lengths_ang": {"H": [1.09, 1.1], "C": [1.5, 1.52]}, "height_over_the_clean_face's_outermost_heavy_atom_ang": 5.0, "doubt": "With a hole in every cell the work function is under 2 eV, so the species probably draws too many electrons. In one such test, putting the holes twice as far apart cut those by 30%, and the line by 0.11 eV.", "binding_energy_eV": {"r²SCAN": 285.23, "RPBE": 285.34, "PBEsol": 285.28}, "shifts": [{"from": "free Ru(EtCp)2's C bonded to 2 H and 2 C", "eV": {"r²SCAN": -0.37, "RPBE": -0.4, "PBEsol": -0.38}, "initial-state_part_in_r²SCAN_eV": 0.52, "final-state_part_in_r²SCAN_eV": -0.89}], "in_r²SCAN": {"bader_charge_without_and_with_the_hole_e": [0.05, -1.08], "species'_gain_of_bader_electrons_with_the_hole": 0.29, "correction_for_the_hole's_images_already_included_eV": -0.34}}], "agreement_of_the_functionals": {"shifts_whose_sign_they_agree_on": 5, "shifts_whose_sign_they_disagree_on": 0, "their_mean_span": "0.07 eV, or 12% of the shifts' mean size"}, "structure": {"about": "In Å, with z along the outward normal. The atoms with lines are numbered, and the rest of the species and the slab's nearest atoms follow.", "cell_ang": [[11.43, 0.0, 0.0], [-5.715, 8.082, 0.0], [0.0, 0.0, 23.0]], "atoms": ["Ru1 0.00 0.00 0.00", "C2 -0.70 -1.92 -0.80", "C3 -1.31 1.72 0.37", "C4 -3.66 1.04 -0.31", "C5 -2.76 1.67 0.74", "C 0.72 -1.84 -0.96", "C 1.33 -1.72 0.33", "C 2.79 -1.68 0.62", "C 3.63 -1.07 -0.49", "C 0.27 -1.72 1.29", "C -0.98 -1.85 0.60", "H 1.24 -1.89 -1.91", "H 2.95 -1.13 1.55", "H 3.14 -2.70 0.81", "H 3.56 -1.66 -1.41", "H 4.69 -1.04 -0.22", "H 3.30 -0.05 -0.72", "H 0.39 -1.64 2.36", "H -1.96 -1.88 1.05", "H -1.43 -2.03 -1.59", "C -0.78 1.82 -0.96", "C -0.20 1.75 1.27", "C 1.01 1.86 0.51", "C 0.64 1.91 -0.87", "H -1.36 1.84 -1.87", "H -2.86 1.14 1.69", "H -3.10 2.70 0.94", "H -3.33 0.03 -0.55", "H -3.64 1.62 -1.24", "H -4.69 1.01 0.02", "H -0.26 1.69 2.34", "H 2.01 1.92 0.90", "H 1.32 2.00 -1.71", "Ni 1.22 -2.03 -4.48", "Ni 4.07 -6.07 -4.48", "Ni 1.22 2.01 -4.48", "Ni 4.07 6.05 -4.47", "Ni 4.07 -2.03 -4.47", "Al 5.50 8.07 -4.25", "Al 2.64 -0.01 -4.29", "Ni 1.22 -6.08 -4.47", "Al 5.50 -4.05 -4.28", "Al 2.65 8.07 -4.28", "Al 2.64 -4.05 -4.28", "Al 2.64 4.03 -4.28", "Al -0.21 -4.06 -4.28"]}, "run_times": ["the ground state of a slab in VASP, in PBEsol and then RPBE and then r²SCAN (97 atoms): 1,521 s on 16 vCPUs (AMD EPYC).", "a core hole of a slab in VASP, in PBEsol and then RPBE and then r²SCAN, 5 runs (97 atoms): 1,018 to 1,947 s each on 16 vCPUs (AMD EPYC, Intel Xeon)."]}